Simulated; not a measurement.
{"formula": "Cs4P2Se6·4H2O", "space_group": "Pnnm", "property": "a calculation that gave no result", "of": {"calculation": "Bader's analysis"}, "method": {"name": "Bader's analysis, for the crystal as relaxed in r²SCAN", "program": "dft"}, "notes": ["The remaining notes are on the crystal's structure and ground state.", "The gap in r²SCAN is typically 20 to 30% too narrow, by our tests."], "structure": {"cell": {"a": 10.111, "b": 12.689, "c": 7.892}, "sites": [["Cs", "2a", 0, 0, 0], ["Cs", "2b", 0, 0, 0.5], ["Cs", "4g", 0.1137, 0.3271, 0], ["H", "8h", 0.083, 0.7527, 0.3], ["H", "8h", 0.1716, 0.8206, 0.1855], ["P", "4g", 0.3871, 0.9913, 0], ["O", "8h", 0.0909, 0.8238, 0.2544], ["Se", "4g", 0.3549, 0.8198, 0], ["Se", "8h", 0.1851, 0.5675, 0.2699]], "relaxed_in": "r²SCAN", "starting_structure": "a calculated one from the Materials Project"}, "ground_state": {"method": "r²SCAN", "program": "dft", "energy_above_hull_meV_per_atom": 0, "magnetic_order": "none"}, "notes_on_the_results": {"notes": ["The DFT code has no result, since this run didn't finish."]}, "run_times": {"this_calculation": ["r²SCAN single point with Bader charges, stopped by an error, 3 runs (48 atoms, 54 k-points): 1.9 to 5.3 min each on 16 vCPUs (AMD EPYC), summing to 9.6 min."]}}